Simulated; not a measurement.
{"material": "amorphous ZrO₂", "defect": "Sr in place of Zr", "method": "These results are calculated by density functional theory, in the hybrid HSE06 unless a key names another functional. The film is modelled by 6 periodic cells, with no surface, which were chosen from 12 for a low energy and a wide gap. First the learned potential PET-MAD-S 1.6 quenched them from the melt at about 70 K/ps, with springs to keep hot anions from pairing. r²SCAN then aged each by keeping whichever of over 100 local disturbances lowered it, and r²SCAN+rVV10 relaxed it to zero stress. Plain r²SCAN then relaxed its atoms once more. Each site is a random Zr atom of a cell. The film only relaxes about the defect, and isn't melted or annealed with it, so an impurity that was there during growth may be bonded otherwise. Our plane-wave PAW DFT code relaxed each charge at fixed volume and spin, first in r²SCAN (500 eV) from distorted starts and from the neighbouring charges' structures, and then in HSE06 (450 eV) from the best of those, at Γ. Spin–orbit coupling and zero-point motion are left out. Charged cells have Kumagai and Oba's correction, and vertical levels that of Gake et al., both in our own code, with the film's dielectric constants from perturbation theory in r²SCAN, at Γ in one to three of its cells.", "known_error": "In our tests, mostly on vacancies, H and main-group guests in oxides and nitrides, a site's thermodynamic level in HSE06 moved by 0.05 eV in VASP at the same structures (root mean square), by 0.2 in a cell four times as large, and by 0.2 with 60% more starts, which moved a mean of six sites by 0.1. Most hardly moved, and a few by 1 eV or more. Those starts moved HSE06's vertical levels by 0.4 eV, and formation energies in both HSE06 and r²SCAN by 0.2, apart from two sites in Si₃N₄. Where we compared them, HSE06's gaps of such cells lay from about 1.5 eV under measured ones (SiO₂ and AlN) to about 1 over (Nb₂O₅), so whether a level near an edge is in a real film's gap isn't settled.", "check_against_measurements": "In HSE06, eleven vertical levels in amorphous oxides were 0.9 eV from measured absorption, photoemission and detrapping energies (root mean square), which misses our bar of 0.6, though an absorption also has the attraction that these leave out. The error in a change was 1.2 eV, against 2.1 for predicting none. HSE06's thermodynamic levels in two silicate glasses failed against redox potentials in melts: under 80% of pairs were in order, and changes were worse than predicting none. A melt compensates each charge and these cells don't, and the errors follow the defect's charge, by about 1 eV for each unit.", "definitions": "A level is the Fermi level at which two relaxed charges are equal in energy, whatever barrier lies between them. A vertical level keeps the atoms of its first charge, and has no attraction between electron and hole. Each method's edges are its own highest filled and lowest empty levels of the same cell with nothing added. They can be tail states, and they and the film's own traps can lie on the miscoordinated atoms that a fast quench leaves. U is the level at which a charge gains an electron less that at which it loses one. It is given only at sites where every carrier is on or beside the defect, and the spin on the Sr changes in both steps with no bond between anions made or broken, so its mean needn't be the difference of the mean levels. A carrier counts as spread if under about half of it lies in a sphere of 15 atoms' volume. So small a cell can't hold a shallow, hydrogen-like state. A state with no unpaired electron is spin-restricted. Each method has its own state of each charge, which is the lowest that it found, except that one with a spread carrier has to be 0.7 eV lower to count, and one with a carrier trapped elsewhere 0.5 eV. Charges that weren't tried can be lower, as the film itself can trap further carriers. A bond is any contact within 0.45 Å of the covalent radii's sum that no third atom bridges at over 80°. Formation energies have the Fermi level at the method's own valence edge, and exchange atoms with fcc Sr and ω-Zr. They leave out what the glass itself gained, where undoing the defect shows a gain. If the Sr held all the change, its formal valence would be the charge plus 4. An atom's spin or share is that in its Voronoi cell.", "charges_tried": ["0", "−1", "−2"], "site": "1 of 6", "place_angstrom": [10.4, 0.12, 8.64], "bonds_of_the_Zr_that_was_there_in_r2scan": "O at 2.02, O at 2.04, O at 2.12, O at 2.13, O at 2.16, O at 2.28, O at 2.33 Å", "the_host_cells_atoms_by_number_of_bonds_in_r2scan": {"O": {"2": 1, "3": 48, "4": 23}, "Zr": {"5": 1, "6": 12, "7": 23}}, "structure_before_relaxing_made_from_the_r2scan_host": {"lattice_angstrom": [[10.781, -0.243, 0.271], [-0.239, 11.402, 0.036], [0.272, 0.034, 10.858]], "positions_angstrom": {"O1": [11.08, 0.84, 10.55], "O2": [0.97, 1.37, 7.25], "O3": [10.12, 6.13, 8.56], "O4": [5.57, 4.63, 1.1], "O5": [1.54, 9.35, 1.35], "O6": [9.0, 8.12, 9.72], "O7": [5.75, 11.24, 7.45], "O8": [2.54, 5.81, 5.42], "O9": [9.94, 6.13, 0.72], "O10": [10.01, 3.56, 1.99], "O11": [0.52, 10.02, 9.43], "O12": [8.1, 4.27, 5.64], "O13": [11.04, 8.69, 3.85], "O14": [5.45, 4.95, 3.89], "O15": [10.36, 9.97, 7.36], "O16": [4.99, 7.62, 0.93], "O17": [-0.52, 7.84, 6.15], "O18": [5.62, 1.86, 1.36], "O19": [8.41, 4.07, 10.84], "O20": [6.07, 11.73, 3.92], "O21": [2.15, 5.17, 8.2], "O22": [10.06, 2.67, 4.63], "O23": [7.68, 6.67, 6.72], "O24": [0.89, 3.88, 10.21], "O25": [4.41, 1.62, 6.08], "O26": [2.54, 5.73, 0.32], "O27": [3.29, 10.88, 4.7], "O28": [9.12, -0.2, 4.6], "O29": [1.23, 0.35, 2.14], "O30": [2.76, -0.11, 10.47], "O31": [3.28, 3.02, 0.6], "O32": [5.83, 7.79, 3.59], "O33": [5.27, 1.02, 9.83], "O34": [-0.43, 5.56, 4.37], "O35": [0.93, 6.89, 2.11], "O36": [8.14, 5.87, 2.97], "O37": [4.39, 6.22, 8.71], "O38": [1.71, 8.08, 8.19], "O39": [9.53, 9.22, 1.45], "O40": [6.79, 6.54, 9.44], "O41": [3.18, 8.34, 5.77], "O42": [7.19, 1.91, 5.92], "O43": [7.02, 2.24, 8.62], "O44": [8.09, 4.61, 8.17], "O45": [1.83, 4.36, 2.76], "O46": [7.95, 9.43, 6.35], "O47": [5.34, 3.95, 9.29], "O48": [3.11, 2.7, 8.68], "O49": [8.62, 0.52, 7.54], "O50": [9.14, 12.41, 2.06], "O51": [3.34, 8.42, 10.37], "O52": [5.46, 3.86, 6.73], "O53": [7.6, 7.27, 0.99], "O54": [1.35, 13.51, 4.16], "O55": [4.26, 8.84, 8.1], "O56": [7.71, 1.47, 0.09], "O57": [8.6, 8.17, 4.15], "O58": [2.2, 3.26, 6.22], "O59": [4.01, -0.4, 2.04], "O60": [6.9, -1.09, 1.78], "O61": [2.76, 11.06, 7.49], "O62": [4.19, 2.66, 3.62], "O63": [8.66, 10.75, 9.94], "O64": [9.89, 2.33, 8.91], "O65": [3.8, 6.16, 2.57], "O66": [6.35, 9.64, 9.93], "O67": [5.17, 6.74, 6.21], "O68": [7.3, 2.79, 3.3], "O69": [0.91, -0.24, 4.74], "O70": [3.38, 8.62, 3.16], "O71": [10.54, 3.9, 6.92], "O72": [5.75, 9.67, 5.21], "Zr73": [6.19, 6.28, 2.16], "Zr74": [4.95, 2.17, 7.93], "Zr75": [7.76, 9.18, 0.33], "Zr76": [7.16, 0.15, 9.12], "Zr77": [3.02, 6.83, 7.28], "Zr78": [8.75, 6.02, 10.06], "Zr79": [9.77, 7.43, 2.54], "Zr80": [0.27, 10.77, 0.55], "Zr81": [10.62, 0.96, 3.77], "Zr82": [2.57, 9.82, 9.11], "Zr83": [2.13, -1.22, 3.24], "Zr84": [5.73, 3.05, 4.8], "Zr85": [5.13, 9.99, 3.16], "Zr86": [6.22, 5.5, 7.68], "Zr87": [3.86, 4.08, 2.33], "Zr88": [1.07, 3.33, 8.03], "Zr89": [9.64, 2.4, 0.26], "Zr90": [5.27, 7.92, 9.79], "Zr91": [7.38, -0.11, 5.74], "Zr92": [3.96, 6.89, 4.46], "Zr93": [7.01, 7.96, 5.35], "Zr94": [8.51, 2.8, 7.26], "Zr95": [2.76, 7.63, 1.37], "Zr96": [10.51, 8.19, 8.39], "Zr97": [3.4, 4.5, 9.7], "Zr98": [1.14, 4.1, 4.72], "Zr99": [0.68, 5.1, 1.08], "Zr100": [4.07, 1.07, 11.47], "Zr101": [4.12, 10.05, 6.43], "Zr102": [8.82, 4.11, 3.72], "Zr103": [6.63, 3.13, 10.69], "Zr104": [2.4, 1.22, 5.74], "Zr105": [7.3, 1.0, 2.21], "Zr106": [9.49, 5.68, 6.56], "Zr107": [9.9, 9.42, 5.4], "Sr108": [10.4, 0.12, 8.64]}}, "gap_in_hse06_ev": 5.28, "gap_in_r2scan_ev": 4.11, "levels": [{"charges": "0/−1", "above_valence_edge_in_hse06_ev": 2.21, "below_conduction_edge_in_hse06_ev": 3.07, "above_valence_edge_in_r2scan_ev": 1.31, "notes_on_hse06": ["Here a carrier lies mainly on the film's atoms beyond the defect's first neighbours at charge −1, in a trap that the film has anyway or that the defect made."]}, {"charges": "−1/−2", "above_valence_edge_in_hse06_ev": 1.58, "below_conduction_edge_in_hse06_ev": 3.7, "above_valence_edge_in_r2scan_ev": 0.94, "notes_on_hse06": ["Here a carrier lies mainly on the film's atoms beyond the defect's first neighbours at charge −1, in a trap that the film has anyway or that the defect made."]}, {"charges": "0/−2", "above_valence_edge_in_hse06_ev": 1.9, "below_conduction_edge_in_hse06_ev": 3.38, "above_valence_edge_in_r2scan_ev": 1.13}], "states_in_hse06": [{"charge": "0", "unpaired_electrons": 0, "carriers": "on or beside the defect", "lowest_of_the_charges_tried_at_fermi_levels": "below 1.90 eV", "formation_energy_in_r2scan_ev": 6.16, "bonds_of_the_added_Sr": "O at 2.25, O at 2.45, O at 2.46, O at 2.49, O at 2.53, O at 2.54, O at 2.56 Å", "new_bonds_between_anions": ["O2–O58 at 1.45 Å"], "other_minima": [{"uncorrected_energy_over_this_in_hse06_ev": 1.26, "unpaired_electrons": 2, "carriers": "some trapped elsewhere in the film"}], "unpaired_electrons_tried_in_either_method": [0, 2], "starts": {"HSE06": 3, "r²SCAN": 16}, "largest_force_ev_per_angstrom": 0.018, "relaxed_positions_of_atoms_that_moved_over_0.15_angstrom": {"O1": [11.14, 0.94, 10.81], "O2": [1.39, 1.99, 6.69], "O11": [0.59, 9.84, 9.53], "O15": [10.6, 9.78, 7.23], "O27": [3.42, 10.87, 4.61], "O50": [9.04, 12.49, 2.18], "O54": [1.3, 13.68, 4.01], "O62": [4.06, 2.56, 3.83], "O64": [9.94, 2.52, 8.92], "O69": [1.07, -0.15, 4.67], "Zr88": [1.0, 3.64, 8.15], "Zr98": [1.03, 4.22, 4.64], "Zr104": [2.76, 1.27, 5.14], "Sr108": [10.8, 0.23, 8.48]}}, {"charge": "−1", "unpaired_electrons": 1, "carriers": "some trapped elsewhere in the film", "formation_energy_in_r2scan_ev": 7.47, "correction_included_in_hse06_ev": 0.11, "bonds_of_the_added_Sr": "O at 2.26, O at 2.34, O at 2.41, O at 2.42, O at 2.44, O at 2.50, O at 2.53 Å", "atoms_with_most_spin": [{"atom": "O58", "spin": 0.6, "from_the_added_atom_angstrom": 4.4, "bonds": "Zr at 2.10, Zr at 2.21, Zr at 2.27 Å"}, {"atom": "O2", "spin": 0.36, "from_the_added_atom_angstrom": 2.3, "bonds": "Zr at 2.04, Zr at 2.10, Sr at 2.34 Å"}], "other_minima": [{"uncorrected_energy_over_this_in_hse06_ev": 0.81, "unpaired_electrons": 1, "carriers": "on or beside the defect"}], "unpaired_electrons_tried_in_either_method": [1], "starts": {"HSE06": 3, "r²SCAN": 11}, "largest_force_ev_per_angstrom": 0.018, "relaxed_positions_of_atoms_that_moved_over_0.15_angstrom": {"O1": [11.12, 0.9, 10.86], "O2": [1.11, 1.74, 6.9], "O11": [0.59, 9.79, 9.57], "O15": [10.57, 9.75, 7.26], "O50": [9.04, 12.49, 2.22], "O63": [8.59, 10.8, 10.07], "O64": [9.93, 2.52, 8.95], "Zr88": [1.03, 3.5, 8.05], "Zr104": [2.53, 1.21, 5.54], "Sr108": [10.63, 0.14, 8.59]}}, {"charge": "−2", "unpaired_electrons": 0, "lowest_of_the_charges_tried_at_fermi_levels": "above 1.90 eV", "formation_energy_in_r2scan_ev": 8.41, "correction_included_in_hse06_ev": 0.35, "bonds_of_the_added_Sr": "O at 2.25, O at 2.27, O at 2.38, O at 2.39, O at 2.44, O at 2.51, O at 2.53 Å", "unpaired_electrons_tried_in_either_method": [0], "starts": {"HSE06": 2, "r²SCAN": 8}, "largest_force_ev_per_angstrom": 0.021, "relaxed_positions_of_atoms_that_moved_over_0.15_angstrom": {"O1": [11.11, 0.87, 10.89], "O2": [1.04, 1.55, 7.05], "O11": [0.59, 9.75, 9.6], "O15": [10.6, 9.72, 7.28], "O50": [9.04, 12.47, 2.24], "O58": [2.26, 3.39, 6.09], "O63": [8.52, 10.81, 10.14], "O64": [9.93, 2.5, 8.94], "Sr108": [10.53, 0.06, 8.67]}}]}